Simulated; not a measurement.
{"formula": "Bi2WO6", "space_group": "P4_2/mnm", "property": "Seebeck coefficient against doping and temperature", "of": {"carriers": "holes"}, "method": {"name": "Boltzmann equation at a constant relaxation time, on HSE06's bands with spin–orbit coupling, as our own script fitted them to its levels and r²SCAN's", "program": "The DFT code and BoltzTraP2 26.3.1", "known_error": "In our only tests with gaps over 1 eV in r²SCAN, on three oxides and TiCoSb, whose gaps reach 2.2 eV, it fell short of all 14 measured coefficients, typically by a third. Our checks add no k-points between the lines that a note describes, so a value can occasionally be off by several times what they show, above all where many bands cross near an edge, as in a supercell."}, "notes": ["Each mass is that of one parabolic band with as many holes and the same conductivity or Seebeck coefficient.", "The values without an axis are for grains of all orientations side by side.", "While one sign of carrier conducts, the coefficient depends on how the relaxation time changes with energy, and not on its length. The second set of values has scattering in proportion to the density of states, which in doped crystals missed measurements by more, nearly always falling short, and sometimes had the wrong sign.", "Doping only moves the Fermi level in the static crystal's bands, which is crude at 10²¹ per cm³. Phonon drag and polarons are left out, and whether the crystal can be so doped or so heated isn't calculated.", "The remaining notes are on the crystal's structure and ground state.", "The gap in r²SCAN is typically 20 to 30% too narrow, by our tests.", "With spin–orbit coupling a gap in r²SCAN is usually too narrow, so it needn't be nearer the real one than the gap without."], "caution": "The crystal's structure or ground state is in some doubt; see the notes after the results.", "structure": {"cell": {"a": 5.035, "c": 10.352}, "sites": [["Bi", "4e", 0, 0, 0.3363], ["W", "2a", 0, 0, 0], ["O", "4f", 0.2751, 0.2751, 0], ["O", "8j", 0.3189, 0.3189, 0.363]], "relaxed_in": "r²SCAN", "starting_structure": "a calculated one from the Alexandria database"}, "values": {"net_doping_per_cm3": [1e+18, 1e+19, 1e+20, 1e+21], "seebeck_coefficient_microvolt_per_K": {"300 K": [453, 260, 104, 60], "600 K": [570, 374, 199, 108], "900 K": [664, 467, 282, 147]}, "seebeck_coefficient_with_scattering_by_density_of_states_microvolt_per_K": {"300 K": [395, 204, 58, -28], "600 K": [488, 292, 111, -16], "900 K": [555, 358, 168, 21]}, "seebeck_coefficient_by_axis_microvolt_per_K": {"a": {"300 K": [445, 253, 99, 96], "600 K": [590, 396, 233, 152], "900 K": [712, 515, 332, 184]}, "c": {"300 K": [455, 262, 105, 43], "600 K": [565, 368, 189, 87], "900 K": [648, 451, 264, 127]}}, "conductivity_over_relaxation_time_1e18_per_ohm_m_s": {"300 K": [0.059, 0.58, 5.4, 35], "600 K": [0.051, 0.5, 4.7, 31], "900 K": [0.04, 0.39, 3.7, 27]}, "conductivity_over_relaxation_time_by_axis_1e18_per_ohm_m_s": {"a": {"300 K": [0.019, 0.18, 1.6, 17], "600 K": [0.016, 0.16, 1.5, 15], "900 K": [0.015, 0.15, 1.5, 14]}, "c": {"300 K": [0.14, 1.4, 13, 72], "600 K": [0.12, 1.2, 11, 63], "900 K": [0.089, 0.88, 8.2, 54]}}, "undoped_seebeck_coefficient_microvolt_per_K": {"900 K": 10}, "undoped_seebeck_coefficient_with_scattering_by_density_of_states_microvolt_per_K": {"900 K": null}, "undoped_seebeck_coefficient_by_axis_microvolt_per_K": {"a": {"900 K": -682}, "c": {"900 K": 781}}, "undoped_conductivity_over_relaxation_time_1e18_per_ohm_m_s": {"900 K": 2.3e-05}, "undoped_conductivity_over_relaxation_time_by_axis_1e18_per_ohm_m_s": {"a": {"900 K": 1.9e-05}, "c": {"900 K": 3.3e-05}}, "undoped_carriers_of_each_sign_per_cm3": {"900 K": 300000000000000.0}, "fermi_level_below_the_valence_band_top_eV": {"300 K": [-0.07, 0.0, 0.1, 0.29], "600 K": [-0.2, -0.08, 0.06, 0.26], "900 K": [-0.38, -0.2, -0.01, 0.22]}, "conductivity_mass_in_electron_masses": {"300 K": [0.48, 0.49, 0.52, 0.8], "600 K": [0.55, 0.56, 0.6, 0.9], "900 K": [0.71, 0.72, 0.76, 1.0]}, "seebeck_mass_in_electron_masses": {"300 K": [0.73, 0.74, 0.81, 2.0], "600 K": [0.91, 0.92, 1.0, 2.0], "900 K": [1.3, 1.3, 1.4, 2.0]}, "highest_power_factor_over_relaxation_time_1e10_W_per_m_K2_s": {"300 K": 13, "600 K": 37, "900 K": 59}, "doping_at_that_power_factor_per_cm3": {"300 K": 1e+21, "600 K": 1e+21, "900 K": 1e+21}, "seebeck_coefficient_at_that_power_factor_microvolt_per_K": {"300 K": 60, "600 K": 108, "900 K": 147}, "with_a_coefficient_of_at_least_100_microvolt_per_K": {"highest_power_factor_over_relaxation_time_1e10_W_per_m_K2_s": {"300 K": 5.9}, "doping_at_that_power_factor_per_cm3": {"300 K": 8e+19}, "seebeck_coefficient_at_that_power_factor_microvolt_per_K": {"300 K": 114}}, "gap_of_these_bands_eV": 2.03}, "ground_state": {"method": "r²SCAN", "program": "dft", "energy_above_hull_meV_per_atom": 128, "magnetic_order": "none"}, "notes_on_the_results": {"notes": ["The bands are r²SCAN's, corrected by a fit to HSE06's own levels at 36 k-points. Near the edges the fit misses a point that is left out of it by about 5 meV, on average.", "The bands have a gap of 2.03 eV, against a gap of 1.45 eV in r²SCAN with spin–orbit coupling.", "Within 0.3 eV of their top, the valence bands have maxima at Γ (one valley), at R (2 valleys, 0.22 eV lower) and at R (2 valleys, 0.24 eV lower). Valleys with a barrier of under 15 meV between them count as one. Where two bands cross, the interpolation can make the crossing look like a valley.", "The sums count the calculated bands' states within 1.2 eV of the band edges, with BoltzTraP2's limit on the Fermi function's argument (fd._FD_XMAX) set to 60. For the second set, our script finds the mean squared velocity at each energy in bins of 0.005 meV, on up to eight randomly shifted k-meshes.", "BoltzTraP2 interpolated the bands from 738 k-points that symmetry leaves distinct, and misses further points near the edges by about 1 meV. The crystal's lattice planes lie up to 10.4 Å apart, so each k-point near a band edge was put on a line of 16 across the zone, at right angles to those planes. As a check, the sums were repeated with lines of half as many, and with a Fourier series that is smoother from one line to the next, each time with other random shifts. That changes the given tables of Seebeck coefficients and conductivities by 5% or less, with a coefficient's size taken as at least 86 μV/K and at most 500. Any that it changes by over 5%, or doesn't give, is null, as is an axis's coefficient wherever its conductivity is. So is any mass or power factor that rests on one, or itself changes by over 10%, or whose best doping isn't settled.", "The undoped values hang on the gap, and the coefficient above all on the assumption that electrons and holes have the same relaxation time. At 900 K they hold only for a perfect crystal, since a real one's defects can outnumber so few carriers. At 300 and 600 K so few carriers cross the gap that they aren't given.", "The highest power factor is sought among the dopings of 10¹⁷ to 10²¹ per cm³ that give the coefficient the carriers' own sign, and leave the Fermi level within 0.5 eV of the gap. At 300, 600 and 900 K it is still rising at one of those limits. At 300 K its coefficient is under 100 μV/K in size, so the carriers' own conduction of heat would leave a poor thermoelectric.", "The remaining notes are on the crystal's structure and ground state.", "The crystal lies 128 meV per atom above another structure of this formula, a measured one (COD 2108252) in space group Pca2_1."]}, "run_times": {"this_property": ["r²SCAN+SOC single point with band energies, 6 runs (18 atoms, 75 k-points): from 19 s (bands at 6 k-points) to 53 s (bands at 81 k-points) on 16 vCPUs (Intel Xeon), summing to 3.7 min.", "Gaussian-process model of a hybrid's correction to the bands, 3 runs: 1 s each on 4 vCPUs (AMD EPYC), summing to 3 s.", "HSE06+SOC single point with band energies, 3 runs (18 atoms, 16 k-points, light settings): from 90 s (bands at 9 k-points) to 2.8 min (bands at 12 k-points) on 16 vCPUs (Intel Xeon), summing to 6.5 min.", "r²SCAN+SOC single point with band energies, 7 runs (18 atoms, 75 k-points): from 66 s to 2.7 min (both of those: bands at 84 k-points) on 16 vCPUs (Intel Xeon), summing to 12 min.", "BoltzTraP2, band interpolation and Boltzmann transport, 3 runs (18 atoms, 8 bands): from 15 s (389 irreducible k-points) to 19 s (738 irreducible k-points) on 4 vCPUs (AMD EPYC), summing to 50 s.", "BoltzTraP2, band interpolation and search for valleys (18 atoms, 8 bands, 157 irreducible k-points): 4 s on 4 vCPUs (AMD EPYC).", "Together these used 5.9 vCPU-hours."]}}